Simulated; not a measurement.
{"formula": "C28H20CuN6O8S2", "space_group": "P-1", "property": "band gap", "method": {"name": "HSE06, without phonons or spin–orbit coupling", "program": "dft", "known_error": "In our tests on nine magnetic oxides of copper, HSE06's gap was always wider than the measured one, by 1.4 eV on average."}, "notes": ["The least direct gap is taken within one spin.", "Excitations within a partly filled d shell can absorb light far below this gap.", "Coordinates of k are in the reciprocal axes of the conventional cell.", "The remaining notes are on the crystal's structure and ground state.", "r²SCAN+rVV10 can choose the wrong magnetic order, or give one to a crystal that really has none."], "caution": "The crystal's structure or ground state is in some doubt; see the notes after the results.", "structure": {"cell": {"a": 7.233, "b": 9.105, "c": 11.326, "alpha": 89.1, "beta": 74.47, "gamma": 76.21}, "sites": [["Cu", "1a", 0, 0, 0], ["C", "2i", 0.0554, 0.7677, 0.5682], ["C", "2i", 0.0484, 0.6936, 0.8902], ["C", "2i", 0.0448, 0.4623, 0.7862], ["C", "2i", 0.0504, 0.4148, 0.1314], ["C", "2i", 0.0683, 0.8502, 0.3277], ["C", "2i", 0.0776, 0.895, 0.1989], ["C", "2i", 0.1133, 0.1236, 0.5842], ["C", "2i", 0.1151, 0.1663, 0.466], ["C", "2i", 0.235, 0.7396, 0.4786], ["C", "2i", 0.2414, 0.78, 0.359], ["C", "2i", 0.2433, 0.4466, 0.725], ["C", "2i", 0.2478, 0.6761, 0.8292], ["C", "2i", 0.2523, 0.2061, 0.9837], ["C", "2i", 0.3435, 0.5524, 0.7471], ["O", "2i", 0.0804, 0.0233, 0.8197], ["O", "2i", 0.2343, 0.8503, 0.1155], ["O", "2i", 0.3046, 0.1294, 0.2645], ["O", "2i", 0.4555, 0.1215, 0.4068], ["N", "2i", 0.07, 0.1893, 0.0275], ["N", "2i", 0.3051, 0.1373, 0.3726], ["N", "2i", 0.3948, 0.1127, 0.9007], ["H", "2i", 0.0343, 0.6188, 0.2301], ["H", "2i", 0.0469, 0.7398, 0.6623], ["H", "2i", 0.2484, 0.0684, 0.607], ["H", "2i", 0.319, 0.3509, 0.66], ["H", "2i", 0.3262, 0.7577, 0.8459], ["H", "2i", 0.3694, 0.6879, 0.5036], ["H", "2i", 0.3809, 0.7584, 0.2884], ["H", "2i", 0.3633, 0.0272, 0.8604], ["H", "2i", 0.4988, 0.5383, 0.6997], ["H", "2i", 0.4615, 0.8808, 0.1146], ["S", "2i", 0.2951, 0.3678, 0.0424]], "relaxed_in": "r²SCAN+rVV10", "starting_structure": "a measured one from the Crystallography Open Database"}, "values": {"band_gap_eV": 2.55, "gap_type": "indirect", "valence_top_at": "zone-boundary point k = (0.5, 0, 0)", "conduction_bottom_at": "Γ", "least_direct_gap_eV": 2.59, "least_direct_gap_at": "zone-boundary point k = (0, 0.5, −0.5)", "sizes_of_the_largest_moments_within_atomic_spheres_μB": {"Cu": 0.72}}, "ground_state": {"method": "r²SCAN+rVV10", "program": "dft", "energy_above_hull_meV_per_atom": 314, "band_gap_eV": 1.61, "magnetic_order": "ferromagnetic", "kind_of_order_is_decided_in_this_method": false}, "notes_on_the_results": {"notes": ["Both edges belong to the minority spin.", "The remaining notes are on the crystal's structure and ground state.", "Its volume ends 5% smaller than in the measured structure from which it began. The calculation leaves out thermal and zero-point expansion.", "The magnetic order is undecided, since the lowest states are too close to rank with confidence. The spins lie 7.2 Å or more apart and hardly couple, so they would be paramagnetic at all but the lowest temperatures."]}, "run_times": {"this_property": ["HSE06 single point with band energies (65 atoms, 12 k-points, bands at 7 k-points, spin-polarised): 2.5 min on 32 vCPUs (Intel Xeon)."]}}